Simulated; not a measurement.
{"formula": "CsSeCN", "space_group": "Pnma", "property": "electric field gradients and quadrupole couplings", "method": {"name": "r²SCAN+rVV10", "program": "dft", "known_error": "In our tests on 74 crystals, 83 quadrupole couplings of various elements lay typically 10% from the measured ones, and within 25% four times in five, though small ones can be far off."}, "notes": ["The gradients are for atoms at rest. Vzz is the tensor's principal value of largest size. A coupling is the size of eQVzz/h, for the isotope's tabulated quadrupole moment Q (Stone, IAEA, INDC(NDS)-0833, 2021).", "The remaining notes are on the crystal's structure and ground state.", "The gap in r²SCAN+rVV10 is typically 20 to 30% too narrow, by our tests."], "structure": {"cell": {"a": 8.086, "b": 6.3, "c": 8.483}, "sites": [["Cs", "4c", 0.1803, 0.25, 0.1147], ["C", "4c", 0.1828, 0.25, 0.5564], ["N", "4c", 0.2968, 0.25, 0.4703], ["Se", "4c", 0.0156, 0.25, 0.6939]], "relaxed_in": "r²SCAN+rVV10", "starting_structure": "a calculated one from the Open Quantum Materials Database"}, "values": {"sites": {"Cs": {"Vzz_1e21_V_per_m2": -3.22, "asymmetry": 0.06, "isotope": "133Cs", "quadrupole_coupling_size_MHz": 0.267, "highest_NQR_line_MHz": 0.057}, "C": {"Vzz_1e21_V_per_m2": -3.43, "asymmetry": 0.02}, "N": {"Vzz_1e21_V_per_m2": -5.51, "asymmetry": 0.05, "Vzz_axis": "towards a neighbouring C", "isotope": "14N", "quadrupole_coupling_size_MHz": 2.72, "highest_NQR_line_MHz": 2.08}, "Se": {"Vzz_1e21_V_per_m2": 56.3, "asymmetry": 0.05}}}, "ground_state": {"method": "r²SCAN+rVV10", "program": "dft", "energy_above_hull_meV_per_atom": 125, "magnetic_order": "none"}, "notes_on_the_results": {"notes": ["Among the atoms of N, Vzz lies along 2 different directions.", "By Löwdin's projections, N's p orbital along the axis of Vzz holds 1.42 electrons, and the two across it 1.19 each on average. These counts move charge from anions to cations, so they compare only between sites with like neighbours, and to about 0.03 electron. In our tests such counts followed large changes of a gradient, but not always those of about 10%."]}, "run_times": {"this_property": ["r²SCAN+rVV10 single point with electric field gradients (16 atoms, 96 k-points): 10 s on 16 vCPUs (AMD EPYC).", "r²SCAN+rVV10 single point (16 atoms, 96 k-points): 13 s on 16 vCPUs (AMD EPYC).", "Together these used 6.1 vCPU-minutes."]}}